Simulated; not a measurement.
{"material": "amorphous SiO₂/largely crystalline HfO₂ with an oxide layer of 75% Ba and 25% Mg", "family": "dipole layers between amorphous silica and largely crystalline hafnia", "design": {"dopant": "Ba", "codopant": "Mg", "share": 25}, "added_cations_1e14_per_cm2": {"Ba": 5.44, "Mg": 1.81}, "method": "Learned potentials made this structure. NEP89 quenched the two films, and PET-MAD relaxed them, and then, with every mass set to 25 u, melted the middle of the stack at 5000 K, held it at 3200 K for 4.5 ps, cooled it to 1400 K in 9 ps and then to 100 K, and relaxed it. r²SCAN at 500 eV (PAW, Γ point, dipole correction) then relaxed it for up to 12 steps, towards 0.12 eV/Å. Atoms tagged 0 stayed where the potentials put them, and those tagged 2 moved as one body. The undoped stacks' and crystalline oxides' values were calculated beforehand in the DFT code, with the same PAW files. A threshold shift is the vacuum step of a blank, which is the same stack with a layer of HfO₂, less this stack's.", "check_against_measurements": "This method missed its check: for six elements, differences between mean shifts were 0.32 V off, where 0.25 was allowed and predicting no change gives 0.44. That supports a large change's direction, and not its size. The other quantities are unchecked. No measured shift was compared for Ba.", "limits": "There is no silicon channel, gate metal or fixed charge, and the layer was put at the interface by hand. The potentials have no explicit long-range electrostatics. PET-MAD's energies favour large dipoles more than r²SCAN's do, so it probably exaggerates differences between layers. The slab's free faces can set its gap. The melt's height is fixed by an assumed volume for each oxide, which the added thickness mostly repeats.", "note": "This is one small glass. Its step scatters from glass to glass by 0.6 to 1.2 V, depending on the layer, so only the mean of many is a prediction. A state's shares are as the DFT code divides it among the atoms, and another division would give other shares.", "zero_of_the_shifts": "The blank only adds HfO₂ to HfO₂, which should shift nothing, yet its vacuum step lies 0.26 ± 0.05 V from that of the stack with no layer, for an unknown cause. So the zero of these shifts is unsure by about that much, and those from the blank were mostly more negative than the measured ones.", "threshold_shift_of_all_cells_V": {"mean": -1.314, "standard_error": 0.082, "cells": 126, "mean_from_the_stack_with_no_layer": -1.048}, "r2SCAN": {"vacuum_step_hafnia_less_silica_eV": -0.192, "slab_gap_eV": 4.162, "highest_filled_state_shares": {"Si": 0.03, "O": 0.95, "Hf": 0.0, "Ba": 0.0, "Mg": 0.01}, "lowest_empty_state_shares": {"Si": 0.2, "O": 0.61, "Hf": 0.02, "Ba": 0.15, "Mg": 0.02}, "threshold_shift_V": -1.434, "largest_force_left_eV_per_angstrom": 0.05, "dopants": {"Ba": {"effective_coordination_number": 6.33, "oxygen_bond_angstrom": 2.734, "share_of_its_oxygens_on_Si": 0.45, "share_of_its_oxygens_on_Hf": 0.65}, "Mg": {"effective_coordination_number": 4.31, "oxygen_bond_angstrom": 2.039, "share_of_its_oxygens_on_Si": 0.33, "share_of_its_oxygens_on_Hf": 0.78}}, "Si_O_Si_bridges": 44, "oxygens_on_one_Si": 9, "O_O_bonds": 0}, "structure_from_the_learned_potentials": {"cell_angstrom": [10.5, 10.5, 29.0], "elements": "Si Si O O Si O O Si O Si Si Si O O O O Si Si O O O O Si O O O O O Si O Si O O O O O Si O Si O Si O O O O O O O O O Si O Si Si Si Si O Si O O O O O Si Si O O O O O O Si O O O O O O Hf O O O O O Hf O O Hf O Hf O O Hf O O O Hf Hf O Hf Hf O O Hf O O O O Hf Hf O Hf Hf Hf O O O O Hf O O O O O O O Hf O Hf Hf O O Hf O O O O Hf Hf Hf O Hf O O O O Ba O Ba O Ba O Ba O O Ba Ba O Mg Mg", "tags": "1001111011100101110100101010010110101001110001111110100011100001001110101122122121122222211111211212222112122221212111122211111121222121212111221111111111111111", "positions_angstrom": [[7.244, 3.556, 14.861], [10.06, 7.42, 6.11], [2.42, 7.739, 7.249], [3.52, 8.026, 9.586], [8.462, 7.845, 12.389], [0.992, 3.391, 9.525], [6.935, 4.923, 10.439], [6.4, 3.985, 6.657], [5.602, 9.863, 10.317], [5.698, 0.768, 14.402], [8.321, 2.288, 10.929], [7.18, 6.887, 5.804], [9.618, 8.591, 7.162], [5.39, 0.213, 12.874], [2.889, 2.609, 8.173], [0.765, 9.58, 9.818], [1.582, 2.688, 10.984], [8.055, 4.638, 9.301], [6.654, 5.325, 5.714], [8.8, 3.225, 9.699], [2.307, 5.9, 5.453], [6.117, 7.909, 5.073], [4.04, 4.639, 11.214], [0.992, 3.598, 6.647], [4.376, 4.441, 9.653], [8.722, 7.001, 5.244], [9.673, 8.208, 11.3], [6.251, 1.048, 8.221], [8.091, 9.01, 7.527], [8.828, 3.482, 15.121], [3.432, 8.661, 8.099], [2.061, 1.2, 10.397], [4.358, 1.081, 15.254], [0.709, 1.144, 8.094], [6.574, 2.142, 14.355], [4.889, 4.062, 7.226], [7.033, 4.783, 12.101], [2.571, 5.163, 7.927], [4.986, 8.916, 5.698], [1.803, 8.094, 11.565], [1.631, 0.265, 9.123], [0.62, 10.076, 12.666], [0.806, 8.001, 5.206], [0.138, 6.085, 6.871], [6.625, 2.439, 6.076], [7.076, 8.717, 12.241], [6.963, 1.46, 10.546], [5.3, 4.703, 12.199], [2.928, 3.504, 11.484], [9.031, 5.866, 9.189], [3.318, 7.685, 11.164], [2.778, 10.134, 8.092], [0.53, 9.141, 11.379], [1.266, 2.675, 7.982], [3.678, 4.028, 8.293], [6.469, 0.862, 6.596], [3.265, 6.085, 11.35], [5.677, 9.48, 11.883], [0.664, 2.771, 12.29], [7.447, 4.266, 7.856], [7.717, 10.283, 6.54], [4.834, 8.659, 7.305], [3.55, 8.438, 5.012], [6.731, 0.245, 9.528], [1.484, 5.181, 6.701], [7.299, 7.582, 7.29], [6.444, 10.024, 15.101], [7.84, 9.63, 9.02], [9.178, 8.137, 13.806], [5.354, 0.035, 5.671], [4.478, 8.348, 12.082], [2.321, 7.546, 5.634], [6.979, 4.812, 13.853], [8.023, 2.669, 18.16], [3.673, 4.308, 23.937], [6.118, 7.803, 23.985], [7.893, 9.803, 17.901], [6.438, 6.051, 22.173], [7.555, 0.803, 22.453], [6.373, 3.986, 16.211], [3.717, 6.048, 21.976], [9.356, 0.27, 14.716], [2.471, 7.756, 20.394], [8.972, 9.55, 21.976], [7.556, 4.302, 22.459], [8.926, 7.803, 23.934], [3.672, 0.804, 23.928], [2.306, 7.8, 22.454], [6.113, 0.798, 23.978], [1.044, 5.306, 18.547], [3.494, 5.824, 15.269], [3.744, 8.593, 15.973], [2.416, 7.088, 16.165], [1.341, 7.581, 14.547], [8.92, 0.805, 23.929], [10.254, 6.948, 18.966], [0.378, 9.306, 14.651], [10.22, 6.051, 23.562], [2.786, 6.303, 18.13], [2.307, 4.302, 22.459], [4.971, 9.549, 23.556], [6.437, 2.553, 22.17], [1.192, 9.552, 22.175], [6.814, 4.277, 18.159], [1.438, 3.548, 17.716], [6.117, 4.298, 23.988], [1.586, 0.177, 15.548], [8.965, 2.556, 21.976], [4.969, 6.049, 23.564], [2.303, 0.803, 22.457], [3.716, 2.559, 21.978], [8.747, 6.066, 19.905], [7.558, 7.8, 22.458], [2.09, 2.399, 19.348], [1.188, 6.05, 22.167], [7.711, 7.532, 16.005], [5.031, 7.884, 19.687], [10.091, 8.812, 16.472], [8.964, 2.596, 19.884], [8.924, 4.308, 23.934], [3.72, 9.548, 21.972], [1.186, 2.551, 22.167], [2.407, 0.638, 20.369], [5.166, 10.435, 19.109], [2.384, 4.37, 20.13], [10.065, 4.399, 19.694], [8.138, 9.399, 15.95], [0.151, 1.7, 19.273], [10.219, 9.55, 23.564], [3.944, 6.225, 19.805], [0.868, 7.799, 23.984], [0.862, 0.803, 23.986], [4.968, 2.551, 23.563], [3.142, 1.613, 17.868], [0.867, 4.299, 23.984], [7.589, 4.288, 20.28], [3.676, 7.802, 23.927], [3.579, 9.452, 19.799], [10.218, 2.552, 23.561], [6.871, 9.626, 19.55], [7.986, 5.815, 18.052], [3.209, 10.446, 16.593], [6.442, 9.55, 22.165], [8.966, 6.053, 21.976], [0.544, 5.944, 16.629], [5.052, 4.812, 18.859], [0.656, 6.304, 9.698], [9.298, 1.112, 11.306], [10.221, 5.39, 13.996], [7.96, 3.371, 12.138], [5.622, 7.11, 14.616], [7.81, 0.775, 20.323], [10.131, 1.938, 16.594], [7.784, 7.856, 20.306], [8.056, 6.267, 12.264], [3.75, 3.543, 16.191], [0.078, 9.468, 19.535], [2.427, 9.424, 18.178], [10.056, 1.251, 12.994], [9.357, 6.993, 17.036]]}, "structure_after_r2SCAN": {"cell_angstrom": [10.5, 10.5, 29.0], "elements": "Si Si O O Si O O Si O Si Si Si O O O O Si Si O O O O Si O O O O O Si O Si O O O O O Si O Si O Si O O O O O O O O O Si O Si Si Si Si O Si O O O O O Si Si O O O O O O Si O O O O O O Hf O O O O O Hf O O Hf O Hf O O Hf O O O Hf Hf O Hf Hf O O Hf O O O O Hf Hf O Hf Hf Hf O O O O Hf O O O O O O O Hf O Hf Hf O O Hf O O O O Hf Hf Hf O Hf O O O O Ba O Ba O Ba O Ba O O Ba Ba O Mg Mg", "tags": "1001111011100101110100101010010110101001110001111110100011100001001110101122122121122222211111211212222112122221212111122211111121222121212111221111111111111111", "positions_angstrom": [[7.41, 3.09, 14.752], [10.06, 7.42, 6.11], [2.42, 7.739, 7.249], [3.532, 7.943, 9.546], [8.509, 7.653, 12.33], [1.011, 3.361, 9.549], [6.988, 4.696, 10.432], [6.4, 3.985, 6.657], [5.573, 9.756, 10.256], [5.887, 0.315, 14.381], [8.396, 2.085, 10.889], [7.18, 6.887, 5.804], [9.618, 8.591, 7.162], [5.429, -0.08, 12.853], [2.889, 2.609, 8.173], [0.766, 9.522, 9.796], [1.599, 2.616, 10.998], [8.114, 4.431, 9.305], [6.654, 5.325, 5.714], [8.787, 2.948, 9.569], [2.307, 5.9, 5.453], [6.117, 7.909, 5.073], [4.069, 4.536, 11.233], [0.992, 3.598, 6.647], [4.385, 4.372, 9.663], [8.722, 7.001, 5.244], [9.74, 8.021, 11.257], [6.251, 1.048, 8.221], [8.091, 9.01, 7.527], [9.01, 2.955, 14.895], [3.432, 8.661, 8.099], [2.069, 1.144, 10.39], [4.629, 0.589, 15.351], [0.709, 1.144, 8.094], [6.756, 1.683, 14.232], [4.889, 4.062, 7.226], [7.103, 4.569, 12.089], [2.571, 5.163, 7.927], [4.986, 8.916, 5.698], [1.853, 8.008, 11.513], [1.61, 0.235, 9.118], [0.665, 9.91, 12.667], [0.806, 8.001, 5.206], [0.138, 6.085, 6.871], [6.625, 2.439, 6.076], [7.168, 8.543, 12.051], [6.982, 1.312, 10.6], [5.356, 4.625, 12.19], [2.969, 3.388, 11.514], [9.135, 5.622, 9.274], [3.351, 7.558, 11.116], [2.778, 10.134, 8.092], [0.553, 9.029, 11.348], [1.266, 2.675, 7.982], [3.678, 4.028, 8.293], [6.469, 0.862, 6.596], [3.252, 5.961, 11.321], [5.737, 9.262, 11.794], [0.663, 2.669, 12.291], [7.447, 4.266, 7.856], [7.717, 10.283, 6.54], [4.834, 8.659, 7.305], [3.55, 8.438, 5.012], [6.695, 0.182, 9.516], [1.484, 5.181, 6.701], [7.299, 7.582, 7.29], [6.668, 9.519, 14.942], [7.837, 9.605, 9.012], [9.22, 7.949, 13.741], [5.354, 0.035, 5.671], [4.57, 8.116, 12.006], [2.321, 7.546, 5.634], [7.083, 4.407, 13.828], [8.185, 2.039, 18.065], [3.872, 3.652, 23.854], [6.317, 7.146, 23.902], [8.011, 9.03, 17.82], [6.637, 5.394, 22.09], [7.754, 0.146, 22.369], [6.595, 3.446, 16.142], [3.916, 5.391, 21.893], [9.537, -0.122, 14.776], [2.654, 7.1, 20.298], [9.17, 8.894, 21.893], [7.754, 3.645, 22.376], [9.124, 7.146, 23.85], [3.871, 0.147, 23.845], [2.505, 7.143, 22.371], [6.312, 0.142, 23.894], [1.234, 4.73, 18.47], [3.59, 5.313, 15.168], [3.892, 8.056, 15.888], [2.526, 6.572, 16.073], [1.434, 7.172, 14.472], [9.118, 0.148, 23.846], [10.431, 6.351, 18.905], [0.579, 8.968, 14.613], [10.418, 5.394, 23.478], [2.978, 5.709, 18.022], [2.505, 3.645, 22.376], [5.17, 8.892, 23.473], [6.636, 1.896, 22.087], [1.39, 8.895, 22.091], [7.003, 3.668, 18.101], [1.654, 2.974, 17.662], [6.316, 3.641, 23.905], [1.829, -0.265, 15.54], [9.164, 1.899, 21.893], [5.168, 5.393, 23.481], [2.502, 0.146, 22.374], [3.915, 1.902, 21.895], [8.945, 5.425, 19.827], [7.757, 7.144, 22.375], [2.25, 1.801, 19.312], [1.386, 5.394, 22.084], [7.963, 6.916, 15.832], [5.227, 7.248, 19.642], [10.275, 8.317, 16.39], [9.107, 1.93, 19.798], [9.122, 3.652, 23.851], [3.918, 8.892, 21.889], [1.385, 1.895, 22.084], [2.582, 0.003, 20.291], [5.295, 9.722, 18.872], [2.578, 3.776, 20.067], [10.251, 3.762, 19.586], [8.33, 8.812, 15.824], [0.312, 1.082, 19.187], [10.417, 8.894, 23.48], [4.122, 5.594, 19.723], [1.067, 7.142, 23.901], [1.061, 0.146, 23.903], [5.167, 1.895, 23.48], [3.335, 1.049, 17.87], [1.065, 3.642, 23.901], [7.774, 3.64, 20.192], [3.874, 7.145, 23.844], [3.732, 8.816, 19.714], [10.416, 1.895, 23.478], [6.992, 8.927, 19.454], [8.166, 5.209, 17.974], [3.438, 9.904, 16.6], [6.641, 8.893, 22.082], [9.164, 5.396, 21.893], [0.694, 5.384, 16.555], [5.218, 4.187, 18.742], [0.739, 6.212, 9.72], [9.37, 0.919, 11.301], [10.184, 5.067, 13.947], [8.107, 3.207, 12.06], [5.711, 6.663, 14.536], [7.972, 0.108, 20.221], [10.319, 1.52, 16.547], [7.963, 7.196, 20.231], [8.034, 6.079, 12.291], [3.925, 3.049, 16.208], [0.219, 8.875, 19.484], [2.577, 8.808, 18.099], [10.041, 1.071, 13.06], [9.526, 6.463, 17.01]]}, "run_times": ["melt and quench of 2 cells with the learned potential PET-MAD, 64 runs (160 atoms): 1,938 to 5,224 s each on 4 vCPUs (AMD EPYC, Intel Xeon).", "r²SCAN relaxation, 127 runs (160 atoms): 118 to 1,087 s each on 16 vCPUs (AMD EPYC, Intel Xeon).", "HSE06 single point, 4 runs (160 atoms): 480 to 941 s each on 16 vCPUs (AMD EPYC, Intel Xeon)."]}